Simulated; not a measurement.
{"formula": "KBaYSi2O7", "space_group": "P2_1/c", "property": "band gap", "method": {"name": "HSE06, without phonons or spin–orbit coupling, but for the values that name the coupling", "program": "dft"}, "structure": {"cell": {"a": 9.78, "b": 5.729, "c": 14.237, "beta": 117.01}, "sites": [["K", "4e", 0.0041, 0.2347, 0.1351], ["Ba", "4e", 0.4648, 0.2309, 0.328], ["Y", "4e", 0.2612, 0.2406, 0.5218], ["Si", "4e", 0.171, 0.7447, 0.1464], ["Si", "4e", 0.3265, 0.7287, 0.3786], ["O", "4e", 0.0088, 0.2404, 0.4361], ["O", "4e", 0.1777, 0.7029, 0.7638], ["O", "4e", 0.2577, 0.0013, 0.6513], ["O", "4e", 0.2639, 0.5395, 0.6271], ["O", "4e", 0.2998, 0.0347, 0.9083], ["O", "4e", 0.3239, 0.5807, 0.9612], ["O", "4e", 0.4798, 0.7431, 0.3613]], "relaxed_in": "r²SCAN", "starting_structure": "a measured one from the Crystallography Open Database"}, "values": {"band_gap_eV": 6.49, "gap_type": "direct", "valence_top_at": "Γ", "conduction_bottom_at": "Γ", "least_direct_gap_eV": 6.49, "band_gap_with_spin_orbit_eV": 6.49}, "ground_state": {"method": "r²SCAN", "program": "dft", "energy_above_hull_meV_per_atom": 0, "band_gap_eV": 5.49, "magnetic_order": "none"}, "notes_on_the_results": {"notes": ["Spin–orbit coupling doesn't change the gap in r²SCAN on this structure, and so is taken not to change HSE06's."], "on_the_method": {"known_error": "In our tests on 19 crystals other than halides to which it gave over 6 eV, HSE06 missed the measured gap, mostly an edge of absorption, by 0.65 eV on average, and was usually too narrow."}}, "run_times": {"this_property": ["HSE06 single point with band energies (48 atoms, 8 k-points, bands at 4 k-points): 31 s on 32 vCPUs (AMD EPYC).", "r²SCAN+SOC single point with band energies (48 atoms, 18 k-points, with a search for the band edges over many further k-points): 59 s on 16 vCPUs (AMD EPYC).", "Together these used 32 vCPU-minutes.", "Of these, the runs added for a study of the band edges with spin–orbit coupling (methods run: r²SCAN+SOC) used 16 vCPU-minutes.", "A calculation may also rest on runs that weren't added for it."]}}